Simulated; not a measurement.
{"formula": "YScCSe", "space_group": "P-3m1", "property": "orbital make-up of the electronic states", "method": {"name": "r²SCAN, with Löwdin's projections of the states", "program": "our DFT code", "known_error": "In our tests on 61 crystals, our DFT code and VASP agreed within 0.05 eV on a centre and 1 point on a share nine times in ten, but another choice of orbitals often changes a share by 10 to 60% of itself, and typically moves a centre by 0.1 eV, or by 0.3 for an early metal's d and 0.7 for a metal's p."}, "notes": ["Our DFT code projects the states on free atoms' orbitals, made orthogonal by Löwdin's method, and our own script averages over energy, so counts and shares are approximate.", "A shell's centre is the mean energy of the middle 80% of its filled states, over all its element's atoms, and its marks are the means around their 10% and 90% points. Its count includes its share of the bonds, so a formally empty shell has one too.", "Energies are from the Fermi level, and states are counted down to −17 eV. A shell may have gaps between its marks, so its centre is a mean and needn't be a level. Weight in a distant band can pull a mark far out, and the centre too.", "Densities of states are of both spins, and are converged to about 5%, except beside narrow peaks and in dips. Those at the Fermi level are averaged over about 0.1 eV, so beside a steep edge they take in its tail.", "The rest of the states lies in shells that aren't named, such as most elements' outer s, or in no orbital, as between the atoms. Most metals' empty p shells aren't projected on, so their neighbours' counts and shares take in part of that weight.", "The d shells of Y and Sc are wide enough to take in part of the neighbours' states, so their weight in the filled states and at the Fermi level can be too high.", "These states are calculated without spin–orbit coupling, which would split Se 4p."], "caution": "The crystal's structure or ground state is in some doubt; see the notes after the results.", "structure": {"cell": {"a": 3.641, "c": 12.774}, "sites": [["Y", "2d", "1/3", "2/3", 0.1057], ["Sc", "2d", "1/3", "2/3", 0.407], ["C", "1a", 0, 0, 0], ["C", "1b", 0, 0, 0.5], ["Se", "2d", "1/3", "2/3", 0.7356]], "relaxed_in": "r²SCAN", "starting_structure": "a calculated one from the Open Quantum Materials Database"}, "values": {"filled_shells": {"Y 4d": {"electrons_per_atom": 1.9, "centre_eV": null, "lower_mark_eV": null, "upper_mark_eV": -1.0}, "Sc 3d": {"electrons_per_atom": 1.7, "centre_eV": null, "lower_mark_eV": null, "upper_mark_eV": -1.1}, "C 2p": {"electrons_per_atom": 3.5, "centre_eV": -1.52, "lower_mark_eV": -2.7, "upper_mark_eV": -0.9}, "Se 4p": {"electrons_per_atom": 4.7, "centre_eV": -3.41, "lower_mark_eV": -4.8, "upper_mark_eV": -1.7}}, "states_at_the_fermi_level_per_eV_per_atom": 0.02, "mean_states_per_eV_per_atom_in_ranges_from_the_fermi_level": {"−1.5 to 0 eV": 0.62, "−0.3 to 0 eV": 0.021, "0 to 0.3 eV": 0.055, "0 to 1.5 eV": 0.27}, "shares_at_the_fermi_level_percent": {"Y 4d": 46, "Sc 3d": 23, "Se 4p": 15, "C 2p": 12, "the rest": 3}, "states_at_the_fermi_level_per_eV_per_atom_of_its_element": {"Y 4d": 0.038, "Sc 3d": 0.019, "C 2p": 0.01, "Se 4p": 0.012}}, "ground_state": {"method": "r²SCAN", "program": "our DFT code", "energy_above_hull_meV_per_atom": 41, "magnetic_order": "none"}, "notes_on_the_results": {"notes": ["Part of Y 4d lies far down, among the s bands, which pull its lower mark down to −9.8 eV, and can pull its centre too, which comes out at −2.95 eV, so neither is given as a value.", "Part of Sc 3d lies far down, among the s bands, which pull its lower mark down to −7.9 eV, and can pull its centre too, which comes out at −2.53 eV, so neither is given as a value.", "Within 1.5 eV of the Fermi level the density of states, per eV and atom and averaged over about 0.1 eV, is highest (1.94) at −1.20 eV. It stays above half of that from −1.43 to −1.02 eV. Within 1.5 eV of the Fermi level it is lowest (0.012) at −0.05 eV.", "The remaining notes are on the crystal's structure and ground state.", "The ground state's bands, in r²SCAN, touch or overlap only slightly, and that functional can close a real gap."]}, "run_times": {"this_property": ["Our DFT code, r²SCAN single point with density of states (8 atoms, 363 k-points, 2,646-point k-mesh for the density of states): 20 s on 16 vCPUs (Intel Xeon)."]}}